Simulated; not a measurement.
{"formula": "YInO3", "space_group": "P6_3cm", "property": "vacancy", "of": {"defect": "In vacancy", "charge": 0}, "method": {"name": "r²SCAN supercell, relaxed in a fixed cell", "program": "dft", "known_error": "In 25 pure metals the vacancy's energy was 0.3 eV from the measured one on average and up to 1.1 eV off, and five vacancies other than O's in compounds with a gap were 0.2 to 1.1 eV too low; no alloy or metallic compound was checked, and of magnetic compounds only two oxides, whose O vacancies were 0.3 and 0.9 eV too high."}, "notes": ["It is in a supercell of 90 atoms that repeats every 10.9 Å.", "In the compound the chemical potential of In is at most its element's, and wherever it is lower, the vacancy costs less by as much.", "Only the neutral defect was calculated, though in a crystal with a gap a charged one may cost less.", "The remaining notes are on the crystal's structure and ground state.", "The gap in r²SCAN is typically 20 to 30% too narrow, by our tests."], "caution": "Some of these results are doubtful; see the notes after them.", "structure": {"cell": {"a": 6.288, "c": 12.27}, "sites": [["Y", "2a", 0, 0, 0], ["Y", "4b", "1/3", "2/3", 0.0356], ["In", "6c", 0.3334, 0, 0.2702], ["O", "2a", 0, 0, 0.3022], ["O", "4b", "1/3", "2/3", 0.2422], ["O", "6c", 0.3059, 0, 0.0991], ["O", "6c", 0.3622, 0, 0.4397]], "relaxed_in": "r²SCAN", "starting_structure": "a measured one from the Crystallography Open Database"}, "values": {"formation_energy_with_its_atom_put_in_its_element_eV": 8.44, "the_same_with_no_atom_moved_eV": 9.57, "element_as": "tetragonal In (space group I4/mmm)", "change_of_net_moment_muB": 1.0}, "ground_state": {"method": "r²SCAN", "program": "dft", "energy_above_hull_meV_per_atom": 4, "magnetic_order": "none"}, "notes_on_the_results": {"notes": ["Relaxing moves the nearest atoms: 5 O by between 0.52 Å inwards and 0.20 Å outwards. That counts only the distance from the site, and the whole move is up to 1.19 Å. The distances that shorten by 0.4 Å or more, to under 3.6 Å, are 1 O–O from 3.15 to 1.33 Å, 1 O–Y from 3.60 to 3.15 Å, 1 In–O from 4.05 to 3.08 Å, 1 In–O from 4.19 to 3.19 Å and 2 O–O from 3.48 to 2.94 Å.", "The crystal's gap in r²SCAN is 2.64 eV, and the vacancy leaves 3.0 electrons in it, about 0.4 eV above the valence band, and 1.0 empty states in it, about 1.2 eV above the valence band. Further filled levels lie up to about 0.2 eV above the valence band.", "Many real oxides, nitrides and halides trap a hole on one or two anions beside a cation's vacancy, and a functional without exact exchange tends to spread it. So such a vacancy's empty levels may lie much deeper in the gap, and nothing here shows that it is a shallow acceptor.", "A learned potential (PET-OMat) gave DFT its first guess. It also pushed the atoms around this vacancy to look for other minima, and the lowest that it reached in that way led DFT to the form that counts. Such a search can miss a still lower one. Four further starting structures for DFT had a new bond between two of the vacancy's anions. Those gave no clearly lower form. Also relaxed: the same site from a starting structure with bonded anions, 0.13 eV higher (its largest move is O's 1.28 Å, its shortest new contact is O–O at 1.33 Å and its highest filled level lies about 0.5 eV above the valence band); the same site from a starting structure with bonded anions, 0.32 eV higher (its largest move is O's 1.20 Å, its shortest new contact is O–O at 1.33 Å and its highest filled level lies about 0.4 eV above the valence band); the same site from a starting structure with bonded anions, 0.54 eV higher (its largest move is O's 1.36 Å, its shortest new contact is O–O at 1.36 Å and its highest filled level lies about 0.6 eV above the valence band); the same site from its first guess, 0.60 eV higher.", "The remaining notes are on the crystal's structure and ground state.", "Learned potentials relaxed some other structures of this formula and put them higher, and DFT didn't calculate them, so one may still be lower."]}, "run_times": {"this_property": ["The learned potential PET-OMat, relaxations of a supercell with a vacancy (89 atoms, 1 defect position): 53 s on 16 vCPUs (Intel Xeon).", "r²SCAN relaxation in a fixed cell, 13 runs (2×2×2 k-mesh): from 40 s (90 atoms, 5 steps) to 3.6 min (89 atoms, spin-polarised, 14 steps) on 16 vCPUs (AMD EPYC), summing to 21 min.", "r²SCAN single point, 15 runs (89 atoms, spin-polarised): from 44 s (2×2×2 k-mesh) to 3.5 min (3×3×3 k-mesh) on 16 vCPUs (AMD EPYC), summing to 20 min.", "r²SCAN single point, 2 runs (30 atoms): 19 s (24 k-points) and 24 s (81 k-points) on 4 vCPUs (Intel Xeon 6975P-C).", "Together these used 11 vCPU-hours.", "Its runs, timed or not, include those on the perfect crystal, but not any shared ones behind its element's energy."]}}